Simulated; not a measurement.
{"formula": "MnTiO3", "space_group": "R-3", "property": "the electronic and static permittivities, Born charges and optical vibrations at Γ", "method": {"name": "the dielectric response, starting from the crystal as relaxed in r²SCAN0", "program": "our DFT code", "run_in": "PBEsol+U", "as_run": ["Perturbation theory here doesn't take r²SCAN0 with spin, so the crystal was relaxed again in PBEsol+U, with a U of 3.9 eV on Mn. Its cell is then 1.2% larger, and its gap on the k-mesh is 2.59 eV."], "in_general": "Perturbation theory gives the electronic permittivity and Born charges, without dispersion corrections. Where it can't take the ground state's functional, the crystal is relaxed in another. Harmonic vibrations give the ions' part. Against measurements, r²SCAN's electronic permittivity was typically 5% off (HSE06's 2%), at worst 31% high or 66% low, and the top frequency 3%. Across 120 crystals, r²SCAN's static permittivity was typically 4% off below 20, and 21% above. Our DFT code gives the electrons' response and force constants. A repeat uses VASP. Our own scripts take slopes where VASP gives only forces or Berry phases, impose symmetry and sum rules, find the modes, and apply Gonze and Lee's formulas.", "caveats": ["In our tests on other crystals, without a U, PBEsol's electronic permittivity was typically 10% above measurement, and more at narrow gaps."]}, "notes": ["Perturbation theory here doesn't take r²SCAN0 with spin, so the crystal was relaxed again in PBEsol+U, with a U of 3.9 eV on Mn. Its cell is then 1.2% larger, and its gap on the k-mesh is 2.59 eV. In our tests on other crystals, without a U, PBEsol's electronic permittivity was typically 10% above measurement, and more at narrow gaps.", "Our DFT code calculated the response to a field and the vibrations at Γ by perturbation theory in PBEsol+U, for the relaxed crystal, in its magnetic order."], "structure": {"cell": {"a": 5.107, "c": 14.226}, "sites": [["Mn", "6c", 0, 0, 0.1406], ["Ti", "6c", 0, 0, 0.3524], ["O", "18f", 0.0139, 0.3787, 0.9231]], "relaxed_in": "r²SCAN0", "starting_structure": "a measured one from the Crystallography Open Database"}, "values": {"electronic_permittivity": 5.94, "static_permittivity": 23.2, "refractive_index": 2.437, "birefringence": 0.206, "lowest_optical_vibration_at_Γ_in_cm⁻¹": 160, "highest_vibration_at_Γ_without_the_longitudinal_shift_in_cm⁻¹": 669, "highest_vibration_at_Γ_with_the_longitudinal_shift_in_cm⁻¹": 730}, "notes_on_the_results": {"notes": ["Electronic permittivity ε∞, with the ions held: 6.27 in the plane of a and b and 5.28 along c, with a mean of 5.94. Well below the gap and above the vibrations, the mean gives a refractive index of 2.437, and the birefringence is 0.206, with the lower index for a field along c.", "Born charges in e, as means over directions: Mn +2.67, Ti +4.98 (principal values +3.40, +5.77 and +5.77), O −2.55 (principal values −3.84, −2.45 and −1.36).", "Static permittivity, with the ions free and the cell held: 26.1 in the plane of a and b and 17.3 along c, with a mean of 23.2. Of the 17.2 that the ions add to the mean, 6.76 comes from the vibration at 276 cm⁻¹ (kinetic energy 72% O and 23% Ti), 3.01 from that at 215 cm⁻¹ (54% Mn and 42% O) and 2.35 from that at 394 cm⁻¹ (92% O). The lowest vibration that adds 0.1 or more is at 203 cm⁻¹ (57% Mn, 24% Ti and 19% O), and adds 2.01. The polar vibrations' mean frequency, weighted by what each adds and taken over inverse squares, is 274 cm⁻¹.", "Optical vibrations at Γ, without the longitudinal shift, run from 160 to 669 cm⁻¹, and number 27. The lowest one's kinetic energy is 89% Mn, and the highest one's 99% O. With the field that a long polar wave brings, the highest frequency in any direction is 730 cm⁻¹, and that vibration's kinetic energy is 69% O and 29% Ti."]}, "run_times": {"this_calculation": ["Our DFT code, PBEsol+U single point, 2 runs (10 atoms, spin-polarised): 6 s (98 k-points) and 26 s (432 k-points) on 4 vCPUs (AMD EPYC).", "Our DFT code, PBEsol+U relaxation (10 atoms, 98 k-points, spin-polarised, 6 steps): 21 s on 4 vCPUs (AMD EPYC).", "Our DFT code, PBEsol+U single point with band energies (10 atoms, 432 k-points, bands at 92 k-points, spin-polarised): 16 s on 16 vCPUs (AMD EPYC).", "Our DFT code, PBEsol+U single point with band energies, 2 runs (10 atoms, 432 k-points, spin-polarised): 27 s (bands at 37 k-points) and 32 s (bands at 52 k-points) on 4 vCPUs (AMD EPYC).", "Our DFT code, PBEsol+U DFPT Γ-point phonons, permittivity and Born charges with their ground state (10 atoms, 162 k-points, spin-polarised): 3.5 min on 16 vCPUs (Intel Xeon).", "Together these used 69 vCPU-minutes."]}}